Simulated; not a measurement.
{"formula": "CaLaO2(O2)", "space_group": "Cm", "property": "orbital make-up of the electronic states", "method": {"name": "r²SCAN, with Löwdin's projections of the states", "program": "our DFT code", "known_error": "In our tests on 61 crystals, our DFT code and VASP agreed within 0.05 eV on a centre and 1 point on a share nine times in ten, but another choice of orbitals often changes a share by 10 to 60% of itself, and typically moves a centre by 0.1 eV, or by 0.3 for an early metal's d and 0.7 for a metal's p."}, "notes": ["Our DFT code projects the states on free atoms' orbitals, made orthogonal by Löwdin's method, and our own script averages over energy, so counts and shares are approximate.", "A shell's centre is the mean energy of the middle 80% of its filled states, over all its element's atoms, and its marks are the means around their 10% and 90% points. Its count includes its share of the bonds, so a formally empty shell has one too.", "What a shell has below the lowest energy that is counted, as in the 2s bands of N, O and F, is left out, so its count can be short.", "Energies are from the valence-band top, and states are counted down to −12 eV. A shell may have gaps between its marks, so its centre is a mean and needn't be a level. Weight in a distant band can pull a mark far out, and the centre too.", "The shares of the highest filled and the lowest empty state are means over any states that are degenerate with them. Those within 0.3 eV can differ, since a flatter band nearby can outweigh that state.", "The rest of the states lies in shells that aren't named, such as most elements' outer s, or in no orbital, as between the atoms. Most metals' empty p shells aren't projected on, so their neighbours' counts and shares take in part of that weight.", "The empty d shell of Ca is projected on for the shares, and not for the counts.", "The d shells of Ca and La are wide enough to take in part of the neighbours' states, so their weight in the filled states can be too high.", "The f shell of La is empty in the free atom, so its count is mixed in from other states, and its weight in the filled states depends much on the projection.", "The remaining notes are on the crystal's structure and ground state.", "Where the moments lie on non-metals, the gap in r²SCAN can be far narrower than a hybrid functional's.", "r²SCAN can choose the wrong magnetic order, or give one to a crystal that really has none."], "caution": "The crystal's structure or ground state is in some doubt; see the notes after the results.", "structure": {"cell": {"a": 6.742, "b": 4.083, "c": 6.808, "beta": 99.55}, "sites": [["Ca", "2a", 0, 0, 0], ["La", "2a", 0.4094, 0, 0.4106], ["O", "2a", 0.0583, 0, 0.3538], ["O", "2a", 0.3554, 0, 0.0703], ["O", "2a", 0.6541, 0, 0.7702], ["O", "2a", 0.7945, 0, 0.6524]], "relaxed_in": "r²SCAN", "starting_structure": "a calculated one from the Alexandria database"}, "values": {"filled_shells": {"La 5d": {"electrons_per_atom": 1.2, "centre_eV": -2.13, "lower_mark_eV": -4.7, "upper_mark_eV": -1.0}, "La 4f": {"electrons_per_atom": 0.2, "centre_eV": -1.41, "lower_mark_eV": -2.8, "upper_mark_eV": -0.5}, "O 2p": {"electrons_per_atom": 4.6, "centre_eV": -2.61, "lower_mark_eV": -6.8, "upper_mark_eV": -0.6}}, "shares_within_0.3_eV_of_the_valence_band_top_percent": {"O 2p": 92, "Ca 3d": 2, "La 5d": 2, "La 4f": 1, "the rest": 3}, "shares_within_0.3_eV_of_the_conduction_band_bottom_percent": {"O 2p": 92, "La 5d": 3, "Ca 3d": 2, "La 4f": 1, "the rest": 3}, "shares_of_the_highest_filled_state_percent": {"O 2p": 94, "Ca 3d": 2, "La 4f": 1, "La 5d": 1, "the rest": 3}, "shares_of_the_lowest_empty_state_percent": {"O 2p": 90, "La 5d": 4, "Ca 3d": 2, "La 4f": 1, "the rest": 3}, "other_spins_edge_below_the_valence_band_top_eV": 0.32, "other_spins_edge_above_the_conduction_band_bottom_eV": 4.05, "top_and_bottom_have_opposite_spins": false}, "ground_state": {"method": "r²SCAN", "program": "our DFT code", "energy_above_hull_meV_per_atom": 113, "magnetic_order": "ferromagnetic", "kind_of_order_is_decided_in_this_method": false}, "notes_on_the_results": {"notes": ["The remaining notes are on the crystal's structure and ground state.", "The magnetic order is undecided, since the lowest states are too close to rank with confidence.", "The gap depends on the order: in r²SCAN and on the same k-points, another state, with opposed spins and no net moment, has a gap that is 0.18 eV wider."]}, "run_times": {"this_property": ["Our DFT code, r²SCAN single point with density of states, 2 runs (6 atoms, 405 k-points, 2,304-point k-mesh for the density of states, spin-polarised): 31 to 42 s each on 16 vCPUs (AMD EPYC).", "Of these, the runs added for the analysis of the shells (methods run: r²SCAN) used 8.3 vCPU-minutes.", "Of these, the runs added for the analysis of the band edges (methods run: r²SCAN) used 11 vCPU-minutes.", "A calculation may also rest on runs that weren't added for it."]}}